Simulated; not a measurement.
{"formula": "Mg2MnO4", "space_group": "P4_122", "property": "magnetic ordering temperature, exchange couplings and magnons", "method": {"name": "r²SCAN+U (U = 1.7 eV on Mn) fit to collinear orders' energies, with a classical Monte Carlo", "program": "The DFT code and UppASD 6.0.2", "known_error": "On oxides and fluorides with a U it was mostly too low, and came within a quarter of the measured ordering temperature for 7 of 9 in our first test but only 1 of 11 in a second, where it gave 0.1 to 2 times the measured one, and it was far too high for a ferromagnetic iodide."}, "notes": ["These values belong to the calculated collinear order, which may well not be the real one, and another order would have others.", "The couplings are from the energies of collinear orders, with the relaxed crystal held. 14 runs were made, in cells of up to 56 atoms. The k-meshes have 16 to 36 points.", "The Curie–Weiss temperature is much rougher than an ordering temperature, and can have the wrong sign where couplings compete.", "A coupling's neighbours are the number of such pairs that an atom of its first site has, on average.", "With the same couplings, quantum spins S would have mean-field and Curie–Weiss temperatures (S + 1)/S times as large as these classical ones.", "With a U the couplings and magnons may still be too strong. Classical spins order too low, which can hide that in the temperature.", "The remaining notes are on the crystal's structure and ground state.", "In our tests on oxides, the gap in r²SCAN with a U missed measured ones by 0.5 eV on average, and was about as often too wide as too narrow.", "r²SCAN+U can choose the wrong magnetic order, or give one to a crystal that really has none."], "caution": "Some of these results are doubtful; see the notes after them.", "values": {"curie_temperature_K": null, "mean_field_temperature_K": 43, "curie_weiss_temperature_K": 43, "model_keeps_the_order": true, "magnon_bandwidth_meV": 14, "spin_wave_stiffness_meV_Å2": 0.42, "exchange_stiffness_pJ_per_m": 0.01, "mean_spins_with_what_they_induce_μB": {"Mn": 3.0}, "chief_couplings": [{"pair": "Mn–Mn", "distance_Å": 2.93, "neighbours": 2, "J_meV": 4.95}, {"pair": "Mn–Mn", "distance_Å": 5.06, "neighbours": 2, "J_meV": 0.45}, {"pair": "Mn–Mn", "distance_Å": 5.06, "neighbours": 2, "J_meV": 0.19}, {"pair": "Mn–Mn", "distance_Å": 5.1, "neighbours": 4, "J_meV": 0.13}, {"pair": "Mn–Mn", "distance_Å": 5.9, "neighbours": 2, "J_meV": -0.21}, {"pair": "Mn–Mn", "distance_Å": 5.9, "neighbours": 2, "J_meV": -0.2}, {"pair": "Mn–Mn", "distance_Å": 6.52, "neighbours": 2, "J_meV": 0.14}]}, "structure": {"cell": {"a": 5.904, "c": 8.231}, "sites": [["Mg", "4a", 0, 0.2527, 0], ["Mg", "4c", 0.2496, 0.2496, 0.375], ["Mn", "4b", 0.5, 0.2506, 0], ["O", "8d", 0.0334, 0.2684, 0.7495], ["O", "8d", 0.2657, 0.4827, 0.9817]], "relaxed_in": "r²SCAN+U (U = 1.7 eV on Mn)", "starting_structure": "a guess, made by putting other elements into another crystal's structure, and relaxing or resizing it with learned potentials"}, "ground_state": {"method": "r²SCAN+U", "program": "dft", "energy_above_hull_meV_per_atom": 0, "magnetic_order": "ferromagnetic", "kind_of_order_is_decided_in_this_method": false}, "notes_on_the_results": {"notes": ["They are fitted to E = −Σ J e·e over pairs of unit vectors, so a positive J favours parallel spins. There are 7 couplings, out to 6.5 Å, which take in those of longer bonds. The fit misses the energies by 0.04 meV per spin, where those energies span 11 meV per spin.", "All of one atom's couplings add up to: Mn +11.1 meV.", "In the model this order is stable against every small turn, so no spiral, canting or other order lies lower.", "In a classical Monte Carlo (UppASD) it orders at 4.7 K, against 43 K in mean field. Its couplings of over a twentieth of the strongest join the spins only into chains. The Monte Carlo's figure then rests on what little holds the order together, and on the shape of the sample that was simulated, so it isn't given as a value. Whether and where the real crystal orders would also depend on quantum fluctuations and on the anisotropy, which is left out.", "The magnons are from linear spin-wave theory without anisotropy. Their stiffness is the geometric mean of three principal values that run from 0.05 to 25 meV Å².", "The remaining notes are on the crystal's structure and ground state.", "The magnetic order is undecided, since the lowest states are too close to rank with confidence.", "The gap depends on the order: in r²SCAN+U and on the same k-points, another state, with opposed spins and no net moment, has a gap that is 0.23 eV wider."]}, "run_times": {"this_property": ["r²SCAN+U single point, 2 runs (28 atoms, 36 k-points, spin-polarised): 31 to 38 s each on 4 vCPUs (Intel Xeon).", "r²SCAN+U single point, 12 runs (spin-polarised): from 12 s to 29 s (both of those: 56 atoms, 16 k-points) on 16 vCPUs, summing to 3.7 min.", "UppASD, classical Heisenberg Monte Carlo temperature scan with the model's ground state and spin waves (4 spins and 32 couplings per cell, supercells of some thousands of spins): 17 s on 16 vCPUs (AMD EPYC).", "Together these used 68 vCPU-minutes."]}}